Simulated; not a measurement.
{"formula": "CaCO3", "space_group": "R-3c", "property": "the elastic constants, and the bulk, shear and Young's moduli", "method": {"name": "small strains, starting from the crystal as relaxed in LAK", "program": "VASP 6.6.1", "run_in": "LAK", "as_run": ["VASP strained the relaxed crystal, in LAK."], "by_quantity": ["bulk modulus: LAK, Hill's mean"], "in_general": "The cell is strained slightly along each independent direction, its atoms are relaxed, and the elastic constants are read from the stresses, in the ground state's own method and magnetic order. The moduli are Hill's means for a dense polycrystal at 0 K. They say how a perfect crystal gives at first, and nothing of when it yields or breaks. Our DFT code, VASP or ABINIT gives the forces and stresses, and our own scripts fit the constants to them. Outside our DFT code they also relax the atoms, and they correct VASP's stress for its cutoff."}, "notes": ["VASP strained the relaxed crystal, in LAK."], "caution": "Some of these results are doubtful; see the notes after them.", "structure": {"cell": {"a": 5.01, "c": 16.973}, "sites": [["Ca", "6b", 0, 0, 0], ["C", "6a", 0, 0, 0.25], ["O", "18e", 0.2572, 0, 0.25]], "relaxed_in": "LAK", "starting_structure": "a measured one from the Crystallography Open Database"}, "values": {"bulk_modulus_in_GPa": 88, "shear_modulus_in_GPa": 35, "Young's_modulus_in_GPa": 93}, "notes_on_the_results": {"notes": ["Elastic constants in GPa (atoms relaxed under strains of about 1%, x along a and y in the plane of a and b): C₁₁ = 168, C₁₂ = 68.2, C₁₃ = 65.3, C₃₃ = 94.6, C₄₄ = 37.5, C₁₄ = 22.7.", "A polycrystal, by Hill's mean: bulk modulus 88.0 GPa, shear modulus 34.9 GPa, Young's modulus 92.6 GPa, Poisson's ratio 0.32. The crystal is so anisotropic that the mean is only a rough guide, since Reuss's and Voigt's bounds put the shear modulus between 29.5 and 40.4 GPa."]}, "run_times": {"this_calculation": ["The learned potential PET-OMat, finite-difference Hessian to precondition DFT's relaxation, 5 runs (10 atoms): 13 to 16 s each on 4 vCPUs (Intel Xeon), summing to 70 s.", "VASP, LAK relaxation in a fixed cell for the elastic constants, 5 runs (10 atoms, 196 k-points): from 37 s (1 step) to 3.4 min (3 steps) on 16 vCPUs, summing to 10 min.", "Together these used 2.9 vCPU-hours."]}}